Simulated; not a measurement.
{"formula": "C2H5N4Cl", "space_group": "P2_1", "property": "band gap under pressure", "method": {"name": "r²SCAN+rVV10, from cells of slightly less and more volume with the shape and atoms relaxed, at 0 K", "program": "dft", "known_error": "In our tests of r²SCAN on nine mostly stiff crystals without moments, the gap's dE/d ln V was on average 1.0 eV from the measured one and its dE/dP 7 meV per GPa, though a soft crystal's error per GPa can be many times that."}, "notes": ["Its molecules, chains or layers are only weakly bound to one another, so the modulus, and any slope per GPa, is rough.", "The remaining notes are on the crystal's structure and ground state.", "In a crystal of molecules, the gap in r²SCAN+rVV10 was typically 35 to 45% narrower than by G₀W₀ in our tests."], "caution": "Some of these results are doubtful; see the notes after them.", "structure": {"cell": {"a": 4.969, "b": 7.049, "c": 7.39, "beta": 90.3}, "sites": [["C", "2a", 0.0472, 0, 0.354], ["C", "2a", 0.0664, 0.8299, 0.2649], ["H", "2a", 0.1771, 0.0647, 0.4535], ["H", "2a", 0.2104, 0.7151, 0.2698], ["H", "2a", 0.2678, 0.7125, 0.6818], ["H", "2a", 0.3164, 0.2446, 0.072], ["H", "2a", 0.333, 0.0865, 0.9013], ["N", "2a", 0.1512, 0.3255, 0.8459], ["N", "2a", 0.1766, 0.5824, 0.7119], ["N", "2a", 0.2127, 0.1827, 0.9672], ["N", "2a", 0.3026, 0.478, 0.8325], ["Cl", "2a", 0.4611, 0.4221, 0.3209]], "relaxed_in": "r²SCAN+rVV10", "starting_structure": "a measured one from the Crystallography Open Database"}, "values": {"gap_slope_with_pressure_meV_per_GPa": 0.4, "gap_slope_with_log_volume_eV": -0.01, "least_direct_gap_slope_with_log_volume_eV": -0.01, "hydrostatic_bulk_modulus_GPa": 14.6}, "ground_state": {"method": "r²SCAN+rVV10", "program": "dft", "energy_above_hull_meV_per_atom": 339, "band_gap_eV": 4.14, "magnetic_order": "none"}, "notes_on_the_results": {"notes": ["With 2% less and more volume (steps of 0.02 in ln V), and the shape and atoms relaxed, the pressure changes by +0.31 and −0.27 GPa, which is a bulk modulus of 14.6 GPa. Each 1% of volume changes a by 0.28%, b by 0.14% and c by 0.58%, and the angles too.", "The r²SCAN+rVV10 gap changes by −1 meV when squeezed and by −1 meV when stretched, so dE/d ln V is −0.01 eV and dE/dP is 0.4 meV per GPa. The two sides differ, so that slope is rough.", "The gap stays direct, so the least direct gap has nearly the same slope.", "A slope of under 1 eV in the volume is within the method's error, so even its sign is unsure.", "The remaining notes are on the crystal's structure and ground state.", "Another structure of this formula, a measured one (COD 4504589) in space group P2_1/c, made of separate Cl and C₂H₅N₄ groups whose atoms are bonded differently, lies 57 meV per atom below the crystal."]}, "run_times": {"this_property": ["r²SCAN+rVV10 relaxation in a fixed cell, 9 runs (24 atoms, 144 k-points): from 12 s (1 step) to 69 s (10 steps) on 16 vCPUs, summing to 3.9 min.", "r²SCAN+rVV10 single point with band energies, 3 runs (24 atoms, 40 k-points, bands at 61 k-points): 7 to 18 s each on 16 vCPUs, summing to 33 s.", "Together these used 71 vCPU-minutes."]}}